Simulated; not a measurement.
{"formula": "C18H16N2PtS2", "space_group": "Cc", "property": "spin–orbit splittings at the band edges", "method": {"name": "r²SCAN with spin–orbit coupling", "program": "dft", "known_error": "In our tests on 11 semiconductors with no atom heavier than tellurium, r²SCAN's split-off energies were typically 5% under the measured ones (in Carrier and Wei, arXiv:cond-mat/0403409), while its gaps are usually too narrow, and its spin splittings have had only one test against measurement (Sakano et al., arXiv:1205.3005)."}, "notes": ["The bands, and so the gap, were made self-consistent with spin–orbit coupling, with no atom moved.", "Coordinates of k are in the reciprocal axes of the conventional cell.", "The remaining notes are on the crystal's structure and ground state.", "In a crystal of molecules, the gap in r²SCAN+rVV10 was typically 35 to 45% narrower than by G₀W₀ in our tests.", "With spin–orbit coupling a gap in r²SCAN+rVV10 is usually too narrow, so it needn't be nearer the real one than the gap without."], "structure": {"cell": {"a": 9.146, "b": 28.242, "c": 7.552, "beta": 126.14}, "sites": [["N", "4a", -0.001, 0.1538, 0.0137], ["N", "4a", 0.2151, 0.1554, 0.6389], ["H", "4a", 0.0646, 0.478, 0.5228], ["H", "4a", 0.0339, 0.029, 0.2777], ["H", "4a", 0.0398, 0.2023, 0.8359], ["H", "4a", 0.1059, 0.0853, 0.048], ["H", "4a", 0.1486, 0.1099, 0.29], ["H", "4a", 0.1435, 0.3968, 0.8668], ["H", "4a", 0.2056, 0.3114, 0.8114], ["H", "4a", 0.2567, 0.2234, 0.577], ["H", "4a", 0.2623, 0.4746, 0.0366], ["H", "4a", 0.3064, 0.2085, 0.3322], ["H", "4a", 0.3529, 0.2149, 0.1382], ["H", "4a", 0.3653, 0.0406, 0.4927], ["H", "4a", 0.3418, 0.1303, 0.0826], ["H", "4a", 0.4284, 0.1319, 0.3636], ["H", "4a", 0.4401, 0.2522, 0.8803], ["H", "4a", 0.5085, 0.2718, 0.5245], ["Pt", "4a", 0.4716, 0.1275, 0.7993], ["C", "4a", 0.0433, 0.0425, 0.6841], ["C", "4a", 0.0718, 0.1988, 0.9996], ["C", "4a", 0.0908, 0.1231, 0.609], ["C", "4a", 0.1204, 0.001, 0.2894], ["C", "4a", 0.1408, 0.118, 0.1428], ["C", "4a", 0.1608, 0.0781, 0.7045], ["C", "4a", 0.157, 0.1986, 0.5547], ["C", "4a", 0.2745, 0.1946, 0.1783], ["C", "4a", 0.3056, 0.0073, 0.4087], ["C", "4a", 0.2875, 0.4037, 0.9647], ["C", "4a", 0.3134, 0.1414, 0.198], ["C", "4a", 0.3283, 0.3533, 0.4337], ["C", "4a", 0.3499, 0.0718, 0.8214], ["C", "4a", 0.3541, 0.447, 0.0579], ["C", "4a", 0.3479, 0.3207, 0.9043], ["C", "4a", 0.4199, 0.0286, 0.9259], ["C", "4a", 0.4047, 0.3666, 0.9904], ["C", "4a", 0.4756, 0.2882, 0.9393], ["S", "4a", 0.1581, 0.3118, 0.2931], ["S", "4a", 0.25, 0.4058, 0.4638]], "relaxed_in": "r²SCAN+rVV10", "starting_structure": "a measured one from the Crystallography Open Database"}, "values": {"r²SCAN_gap_without_the_coupling_eV": 2.15, "r²SCAN_gap_with_the_coupling_eV": 2.04, "valence_top_at": "near k = (0.21, 0.04, 0.21)", "conduction_bottom_at": "near k = (0.08, 0.92, 0.42)", "valence_spin_splitting_meV": 17, "conduction_spin_splitting_meV": 5, "conduction_spin_splitting_coefficient_α_eV_Å": 0.09}, "ground_state": {"method": "r²SCAN+rVV10", "program": "dft", "energy_above_hull_meV_per_atom": 174, "magnetic_order": "none"}, "notes_on_the_results": {"notes": ["Without the coupling, neither edge is a threefold level that lies clear of the other bands, so no split-off energy is given.", "Spins at the valence edge: the band's two branches lie 17 meV apart, with their spins along [0 1 0]. The edge is a valley away from the k-points at which time reversal makes them meet, so it has no linear coefficient.", "Spins at the conduction edge: the band's two branches lie 5.3 meV apart. The edge lies 0.075 Å⁻¹ from the zone-boundary point k = (0, 1, 0.5), where time reversal makes them meet, and under 1 meV lower than the band there. Near that point they part by 2αk, with a linear coefficient α of 0.09 eV Å along [2 0 −3] and next to nothing across it. The spins keep mostly to one axis, along [0 1 0]. Their component along it makes up 100% of their squared length, with each direction of k weighted by its splitting squared. But the spin–orbit field that splits the branches keeps less to one axis than the spins do, since they follow it more fully along some axes than along others. The field's share, which is the largest α² over the sum of α² along α's three principal axes, is 95%, and counts as the overall share. Rashba's pattern makes up 50% of the spins' squared length, with the same weights."]}, "run_times": {"this_property": ["r²SCAN single point, 2 runs (78 atoms): 8 s (12 k-points) and 17 s (48 k-points) on 16 vCPUs (AMD EPYC).", "r²SCAN single point with band energies, 3 runs (78 atoms, 12 k-points): from 31 s (bands at 27 k-points) to 49 s (bands at 55 k-points) on 16 vCPUs (Intel Xeon), summing to 2.1 min.", "r²SCAN+SOC single point with band energies (78 atoms, 12 k-points, with a search for the band edges over many further k-points): 6.5 min on 16 vCPUs (Intel Xeon).", "Together these used 2.4 vCPU-hours."]}}